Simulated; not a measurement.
{"formula": "NaLaZnTe3", "space_group": "Cmcm", "property": "orbital make-up of the electronic states", "method": {"name": "r²SCAN+rVV10, with Löwdin's projections of the states", "program": "our DFT code", "known_error": "In our tests on 61 crystals, our DFT code and VASP agreed within 0.05 eV on a centre and 1 point on a share nine times in ten, but another choice of orbitals often changes a share by 10 to 60% of itself, and typically moves a centre by 0.1 eV, or by 0.3 for an early metal's d and 0.7 for a metal's p."}, "notes": ["Our DFT code projects the states on free atoms' orbitals, made orthogonal by Löwdin's method, and our own script averages over energy, so counts and shares are approximate.", "A shell's centre is the mean energy of the middle 80% of its filled states, over all its element's atoms, and its marks are the means around their 10% and 90% points. Its count includes its share of the bonds, so a formally empty shell has one too.", "In our tests against measurement (in arXiv:1505.05245 and arXiv:2007.11150), r²SCAN put the d states of Zn and Cd 1.6 to 3.2 eV too high.", "Energies are from the valence-band top, and states are counted down to −12 eV, or −17 for La 5d, Zn 3d, Te 5s and Te 5p. A shell may have gaps between its marks, so its centre is a mean and needn't be a level. Weight in a distant band can pull a mark far out, and the centre too.", "The shares of the highest filled and the lowest empty state are means over any states that are degenerate with them. Those within 0.3 eV can differ, since a flatter band nearby can outweigh that state.", "The rest of the states lies in shells that aren't named, such as most elements' outer s, or in no orbital, as between the atoms. Most metals' empty p shells aren't projected on, so their neighbours' counts and shares take in part of that weight.", "The d shell of La is wide enough to take in part of the neighbours' states, so its weight in the filled states can be too high.", "The f shell of La is empty in the free atom, so its count is mixed in from other states, and its weight in the filled states depends much on the projection.", "r²SCAN puts the empty f levels of La too low, so their share of the lowest empty states can be too high.", "These states are calculated without spin–orbit coupling, which would split Te 5p.", "The remaining notes are on the crystal's structure and ground state.", "The gap in r²SCAN+rVV10 is typically 20 to 30% too narrow, by our tests.", "With spin–orbit coupling a gap in r²SCAN+rVV10 is usually too narrow, so it needn't be nearer the real one than the gap without."], "structure": {"cell": {"a": 4.42, "b": 14.428, "c": 12.11}, "sites": [["Na", "4c", 0, 0.2383, 0.25], ["La", "4a", 0, 0, 0], ["Zn", "4c", 0, 0.5315, 0.25], ["Te", "4c", 0, 0.9173, 0.25], ["Te", "8f", 0, 0.355, 0.5789]], "relaxed_in": "r²SCAN+rVV10", "starting_structure": "a calculated one from the Open Quantum Materials Database"}, "values": {"filled_shells": {"La 5d": {"electrons_per_atom": 1.9, "centre_eV": null, "lower_mark_eV": null, "upper_mark_eV": -0.9}, "La 4f": {"electrons_per_atom": 0.2, "centre_eV": -0.91, "lower_mark_eV": -3.4, "upper_mark_eV": -0.2}, "Zn 3d": {"electrons_per_atom": 10.0, "centre_eV": -6.77, "lower_mark_eV": -6.8, "upper_mark_eV": -6.7}, "Te 5s": {"electrons_per_atom": 1.8, "centre_eV": -10.28, "lower_mark_eV": -10.8, "upper_mark_eV": -8.2}, "Te 5p": {"electrons_per_atom": 4.8, "centre_eV": -1.68, "lower_mark_eV": -3.5, "upper_mark_eV": -0.5}}, "shares_within_0.3_eV_of_the_valence_band_top_percent": {"Te 5p": 89, "La 4f": 6, "La 5d": 2, "Zn 3d": 1, "the rest": 2}, "shares_within_0.3_eV_of_the_conduction_band_bottom_percent": {"La 5d": 69, "Te 5p": 12, "La 4f": 3, "Te 5s": 1, "the rest": 15}, "shares_of_the_highest_filled_state_percent": {"Te 5p": 90, "La 4f": 8, "the rest": 2}, "shares_of_the_lowest_empty_state_percent": {"La 5d": 79, "Te 5p": 9, "the rest": 12}}, "ground_state": {"method": "r²SCAN+rVV10", "program": "our DFT code", "energy_above_hull_meV_per_atom": 58, "magnetic_order": "none"}, "notes_on_the_results": {"notes": ["Part of La 5d lies far down, among the s bands, which pull its lower mark down to −9.1 eV, and can pull its centre too, which comes out at −2.54 eV, so neither is given as a value."]}, "run_times": {"this_property": ["Our DFT code, r²SCAN+rVV10 single point with density of states (12 atoms, 108 k-points, 845-point k-mesh for the density of states): 25 s on 16 vCPUs (AMD EPYC)."]}}